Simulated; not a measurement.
{"formula": "Sr2Zr3O8", "space_group": "C2/m", "property": "band gap under pressure", "method": {"name": "r²SCAN, from cells of slightly less and more volume with the shape and atoms relaxed, at 0 K", "program": "dft", "known_error": "In our tests of r²SCAN on nine mostly stiff crystals without moments, the gap's dE/d ln V was on average 1.0 eV from the measured one and its dE/dP 7 meV per GPa, though a soft crystal's error per GPa can be many times that."}, "notes": ["The remaining notes are on the crystal's structure and ground state.", "The gap in r²SCAN is typically 20 to 30% too narrow, by our tests."], "caution": "Some of these results are doubtful; see the notes after them.", "values": {"gap_slope_with_pressure_meV_per_GPa": 6.4, "gap_slope_with_log_volume_eV": -0.71, "least_direct_gap_slope_with_log_volume_eV": -0.74, "hydrostatic_bulk_modulus_GPa": 111}, "structure": {"cell": {"a": 11.857, "b": 6.581, "c": 5.492, "beta": 110.93}, "sites": [["Sr", "4i", 0.2801, 0, 0.842], ["Zr", "2a", 0, 0, 0], ["Zr", "4h", 0, 0.2631, 0.5], ["O", "4i", 0.0966, 0, 0.4079], ["O", "4i", 0.3972, 0, 0.5465], ["O", "8j", 0.1037, 0.2163, 0.8916]], "relaxed_in": "r²SCAN", "starting_structure": "a guess, made by putting other elements into a structure that a learned potential had relaxed, and scaling its cell"}, "ground_state": {"method": "r²SCAN", "program": "dft", "energy_above_hull_meV_per_atom": 62, "band_gap_eV": 4.43, "magnetic_order": "none"}, "notes_on_the_results": {"notes": ["With 2% less and more volume (steps of 0.02 in ln V), and the shape and atoms relaxed, the pressure changes by +2.32 and −2.14 GPa, which is a bulk modulus of 111 GPa. Each 1% of volume changes a by 0.50%, b by 0.23% and c by 0.23%, and the angles too.", "The r²SCAN gap changes by +14 meV when squeezed and by −15 meV when stretched, so dE/d ln V is −0.71 eV and dE/dP is 6.4 meV per GPa.", "The least direct gap changes by +14 meV when squeezed and by −15 meV when stretched, so its dE/d ln V is −0.74 eV and its dE/dP is 6.7 meV per GPa.", "A slope of under 1 eV in the volume is within the method's error, so even its sign is unsure."]}, "run_times": {"this_property": ["r²SCAN relaxation in a fixed cell, 7 runs (13 atoms, 216 k-points): from 9 s (1 step) to 30 s (4 steps) on 16 vCPUs, summing to 1.9 min.", "r²SCAN single point with band energies, 3 runs (13 atoms, 48 k-points): from 14 s (bands at 66 k-points) to 15 s (bands at 62 k-points) on 4 vCPUs (AMD EPYC), summing to 43 s.", "Together these used 34 vCPU-minutes."]}}